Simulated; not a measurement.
{"material": "amorphous Si₅₄Mg₂₆Ti₂₀ oxide", "family": "silicate glasses and oxynitrides", "design": {"base": "Si", "second": "Ti", "second_percent": 20, "third": "Mg", "third_percent": 26, "fourth": null, "fourth_percent": 0, "nitrogen": 0}, "nominal_atomic_percent": {"Mg": 9.49, "O": 63.5, "Si": 19.71, "Ti": 7.3}, "method": "One cell of this glass, which learned potentials quenched from the melt and DFT then relaxed. One cell's values scatter about the glass's. Springs kept the hot anions from pairing. So fast a quench leaves more disorder than a real glass has, and the composition may really crystallise or unmix. VASP then calculated the cells in r²SCAN+rVV10 at one k-point, without spin. A cell counts as relaxed if no force is over 0.15 eV/Å. A learned potential proposes how the ions follow a strain or a field, and directions in which it slides are pinned. That can leave one cell's modulus a fifth too high. The moduli are Voigt's averages, an upper bound. Neighbours are counted within 1.32 times the cation's usual distance to its three nearest anions, and their means are over the cations. The mean bond length averages each kind of bond's median. The formation energy is from the elements' crystals and molecules, whose runs had their own cutoff and k-meshes, with no correction. The electrons' responses are plain r²SCAN's. The spectrum is of independent electrons on a finer mesh, with the empty bands raised by HSE06's shift. Tauc's line is fitted where α is 30,000 to 200,000 per cm, and no gap is given where it ends well below the cells' lowest transitions. The index is at 633 nm, from ε∞ in a finite field, with that spectrum's dispersion.", "check_against_measurements": {"summary": "Against measurements on dense films and bulk glasses of oxides and oxynitrides, this method's mean error, and its root-mean-square error in a change, were: density 1% low and 5% (45 cases); Young's modulus 18% low and 21% (29 cases); index 1% high and 3% (34 cases); dielectric constant κ 3% low and 37% (76 cases); Tauc gap 13% low and 23% (31 cases, and 1 with no value). Over amorphous materials of all sorts, they were 1% high and 2% for 50 bond lengths, and 1% high and 13% for 53 coordination numbers. No formation energy or thermal conductivity was compared.", "properties": {"density": {"bar": "met", "least_change_taken_as_resolved": "12%"}, "Young's modulus": {"bar": "missed, with an error in a change of 21% (23% among films), against a bar of 11% and 64% for predicting no change", "least_change_taken_as_resolved": "26%"}, "refractive index": {"bar": "missed, with an error in a change of 4.1% among films, against a bar of 3.5% and 19% for predicting no change", "least_change_taken_as_resolved": "7%"}, "dielectric constant κ": {"bar": "missed, with an error in a change of 37% (45% among films), against a bar of 15% and 90% for predicting no change", "least_change_taken_as_resolved": "45%"}, "Tauc gap": {"bar": "missed, with an error in a change of 23%, against a bar of 9% and 39% for predicting no change", "least_change_taken_as_resolved": "26%"}, "mean bond length": {"bar": "missed, with an error in a change of 2.7% among films, against a bar of 2% and 22% for predicting no change", "least_change_taken_as_resolved": "4%"}, "mean coordination number": {"bar": "missed, with an error in a change of 13% (15% among films), against a bar of 10% and 69% for predicting no change", "least_change_taken_as_resolved": "17%"}}}, "atoms_in_the_cell": {"Mg": 10, "O": 64, "Si": 20, "Ti": 7}, "density_g_per_cm3": 2.895, "youngs_modulus_gpa": 87.811, "mean_coordination": 4.432, "mean_bond_length_angstrom": 1.793, "formation_energy_ev_per_atom": -3.035, "static_dielectric_constant": 8.357, "refractive_index": 1.709, "tauc_gap_ev": 4.646, "bulk_modulus_gpa": 63.059, "shear_modulus_gpa": 34.628, "electronic_dielectric_constant": 2.851, "hse06_gap_between_levels_at_gamma_ev": 4.267, "failures": [], "structure_from_the_learned_potential": {"cubic_cell_side_angstrom": 10.831, "positions_angstrom": {"Mg": [[8.012, 2.193, 1.917], [2.489, 5.704, 8.91], [0.722, 1.378, 7.464], [4.782, 2.917, 2.975], [6.411, 10.611, 10.816], [9.531, 7.154, 8.45], [7.817, 4.645, 7.851], [9.21, 5.887, 0.9], [2.26, 1.582, 2.104], [10.318, 5.889, 3.625]], "O": [[2.046, 3.845, 5.18], [2.241, 1.612, 6.369], [7.748, 3.789, 5.987], [0.992, 4.844, 10.149], [6.619, 10.698, 4.514], [3.927, 4.903, 7.684], [5.412, 2.74, 7.77], [7.482, 0.372, 9.264], [2.309, 9.328, 3.179], [7.749, 6.85, 7.651], [6.258, 0.5, 7.077], [3.255, 9.091, 9.066], [9.787, 0.411, 8.003], [9.706, 7.32, 10.448], [0.607, 7.594, 4.177], [10.727, 5.104, 1.778], [1.403, 10.719, 8.518], [7.751, 2.606, 8.471], [9.675, 1.133, 2.557], [4.924, 5.171, 1.294], [8.348, 9.847, 6.263], [3.186, 9.894, 0.813], [0.493, 8.185, 1.664], [4.781, 10.0, 2.865], [6.899, 0.386, 1.842], [0.883, 8.891, 10.064], [0.278, 5.726, 5.634], [0.9, 1.629, 3.985], [1.648, 3.147, 1.289], [3.335, 1.961, 3.79], [5.468, 1.393, 9.862], [3.121, 6.511, 5.284], [6.215, 4.851, 9.203], [2.357, 5.715, 1.323], [7.805, 4.139, 0.727], [4.032, 3.624, 9.91], [10.403, 8.733, 7.473], [2.855, 1.294, 10.041], [7.033, 8.718, 2.771], [5.848, 6.088, 6.147], [1.572, 7.018, 7.772], [10.616, 2.621, 8.967], [4.981, 4.186, 4.584], [2.003, 8.984, 6.264], [1.25, 4.361, 7.738], [10.704, 0.064, 5.746], [4.258, 2.073, 1.303], [9.027, 6.951, 2.603], [9.062, 1.651, 4.779], [4.03, 7.621, 1.99], [7.161, 6.738, 0.907], [3.817, 6.798, 10.284], [6.755, 3.176, 3.112], [9.587, 9.828, 0.622], [9.05, 4.302, 4.019], [6.761, 6.118, 3.485], [5.183, 7.472, 8.264], [10.432, 3.246, 6.171], [9.215, 1.524, 0.248], [0.895, 0.437, 0.889], [9.624, 5.101, 8.619], [6.135, 8.729, 6.261], [5.556, 8.956, 10.466], [10.6, 10.018, 3.466]], "Si": [[7.465, 7.207, 2.502], [10.116, 0.464, 1.134], [4.132, 2.103, 10.557], [1.203, 4.602, 1.015], [0.086, 4.19, 8.924], [0.767, 8.813, 3.131], [3.792, 6.332, 1.063], [6.382, 10.191, 2.99], [4.925, 4.005, 8.604], [6.316, 7.356, 7.111], [0.83, 4.323, 6.15], [6.792, 10.201, 6.049], [9.086, 3.198, 5.217], [2.209, 2.155, 4.905], [6.415, 1.499, 8.393], [10.543, 8.525, 0.282], [9.801, 10.103, 6.835], [3.59, 9.176, 2.198], [4.533, 8.199, 9.554], [10.356, 0.706, 4.158]], "Ti": [[2.074, 10.512, 10.316], [8.984, 1.473, 9.238], [4.264, 5.262, 5.822], [6.479, 5.158, 0.28], [1.574, 7.288, 5.824], [1.604, 8.965, 8.037], [6.919, 4.496, 4.284]]}}, "structure_relaxed_by_dft": {"cubic_cell_side_angstrom": 10.747, "positions_angstrom": {"Mg": [[7.918, 2.233, 1.797], [2.482, 5.726, 8.853], [0.982, 1.559, 7.842], [4.755, 2.773, 2.991], [6.517, 10.495, 10.699], [9.402, 7.145, 8.339], [7.76, 4.608, 7.777], [9.131, 5.768, 0.878], [2.241, 1.562, 2.098], [10.192, 5.891, 3.623]], "O": [[2.061, 3.794, 5.228], [2.122, 1.506, 6.369], [7.591, 3.759, 5.948], [1.007, 4.915, 10.123], [6.744, 10.605, 4.481], [3.854, 4.875, 7.619], [5.364, 2.719, 7.684], [7.494, 0.292, 9.062], [2.305, 9.16, 3.235], [7.674, 6.772, 7.479], [6.086, 0.48, 6.991], [3.282, 9.064, 9.017], [9.859, 0.633, 7.684], [9.639, 7.183, 10.328], [0.394, 7.708, 4.22], [10.638, 5.028, 1.821], [1.306, 10.599, 8.591], [7.707, 2.577, 8.42], [9.507, 1.253, 2.526], [4.9, 5.106, 1.302], [8.19, 9.717, 6.508], [3.217, 9.849, 0.91], [0.531, 7.986, 1.647], [4.761, 9.948, 3.006], [6.83, 0.425, 1.809], [0.988, 8.706, 10.029], [0.313, 5.734, 5.578], [0.834, 1.654, 3.974], [1.705, 3.134, 1.255], [3.282, 1.866, 3.813], [5.503, 1.359, 9.796], [3.038, 6.5, 5.142], [6.175, 4.848, 9.08], [2.354, 5.715, 1.428], [7.769, 4.065, 0.676], [4.063, 3.588, 9.864], [10.358, 8.729, 7.457], [2.866, 1.268, 9.86], [6.988, 8.685, 2.64], [5.718, 5.991, 6.038], [1.589, 6.991, 7.666], [10.567, 2.662, 9.093], [4.858, 4.136, 4.496], [2.031, 9.0, 6.231], [1.236, 4.329, 7.731], [10.415, 10.437, 5.326], [4.217, 1.982, 1.302], [8.94, 6.9, 2.527], [8.98, 1.666, 4.811], [4.102, 7.574, 2.026], [7.083, 6.649, 0.836], [3.804, 6.762, 10.237], [6.693, 3.164, 3.082], [9.53, 9.644, 0.582], [8.928, 4.346, 4.028], [6.65, 6.111, 3.426], [5.141, 7.401, 8.178], [10.285, 3.324, 6.174], [9.127, 1.333, 0.217], [0.899, 0.449, 0.854], [9.53, 5.097, 8.566], [6.008, 8.622, 6.1], [5.595, 8.876, 10.388], [10.58, 10.108, 2.962]], "Si": [[7.38, 7.158, 2.422], [10.044, 0.328, 1.243], [4.134, 2.044, 10.468], [1.224, 4.594, 1.06], [0.077, 4.229, 8.935], [0.743, 8.755, 3.048], [3.793, 6.294, 1.105], [6.367, 10.144, 2.973], [4.883, 3.988, 8.513], [6.221, 7.264, 6.974], [0.808, 4.326, 6.138], [6.71, 10.091, 6.022], [8.965, 3.217, 5.205], [2.146, 2.088, 4.917], [6.373, 1.47, 8.291], [10.5, 8.352, 0.263], [9.727, 10.055, 6.726], [3.615, 9.107, 2.282], [4.545, 8.141, 9.489], [10.187, 0.743, 4.044]], "Ti": [[2.088, 10.396, 10.307], [8.964, 1.412, 9.123], [4.103, 5.189, 5.719], [6.404, 5.076, 0.243], [1.545, 7.334, 5.735], [1.628, 8.907, 7.994], [6.789, 4.497, 4.255]]}}, "run_times": ["melt and quench on the learned potential PET-MAD-S 1.6 (with VASP's single points, to correct its pressure), 6 runs (96 to 102 atoms): 3,695 to 6,715 s each on 4 vCPUs (AMD EPYC, Intel Xeon).", "r²SCAN+rVV10 relaxation in VASP, 6 runs (96 to 102 atoms): 386 to 1,273 s each on 16 vCPUs (AMD EPYC).", "r²SCAN response to a field in VASP, 4 runs (96 to 102 atoms): 1,032 to 2,192 s each on 16 vCPUs (AMD EPYC).", "r²SCAN+rVV10 force constants in VASP, 4 runs (96 to 102 atoms): 524 to 1,460 s each on 16 vCPUs (AMD EPYC, Intel Xeon).", "r²SCAN+rVV10 elastic constants in VASP, 5 runs (96 to 102 atoms): 750 to 1,443 s each on 16 vCPUs (AMD EPYC, Intel Xeon).", "HSE06 levels in VASP, 4 runs (96 to 102 atoms): 112 to 184 s each on 16 vCPUs (AMD EPYC, Intel Xeon).", "r²SCAN optical spectrum in VASP, 4 runs (96 to 102 atoms): 537 to 769 s each on 16 vCPUs (AMD EPYC).", "r²SCAN+rVV10 elastic constants in VASP, with no result: 742 s on 16 vCPUs (Intel Xeon)."]}